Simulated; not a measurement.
{"material": "amorphous La₄₆Hf₄₀Sc₁₄ oxide", "family": "amorphous high-κ oxides", "design": {"base": "La", "second": "Hf", "second_percent": 40, "third": "Sc", "third_percent": 14, "fourth": null, "fourth_percent": 0, "nitrogen": 0}, "nominal_atomic_percent": {"Hf": 14.81, "La": 17.04, "O": 62.96, "Sc": 5.19}, "method": "The learned potential PET-MAD-S 1.6 cooled 6 melts of about 99 atoms (starting temperature 4200 to 4500 K) at 93 to 290 K/ps, with its pressure corrected to DFT's, to 45% of their starting temperature, and then to 300 K in a few ps. r²SCAN+rVV10 then relaxed each glass's atoms and volume at 0 K. Springs kept the hot anions from pairing. So fast a quench leaves more disorder than a real glass has, and the composition may really crystallise or unmix. VASP then calculated the cells in r²SCAN+rVV10 at one k-point, without spin. A cell counts as relaxed if no force is over 0.15 eV/Å. A learned potential proposes how the ions follow a strain or a field, and directions in which it slides are pinned. That can leave one cell's modulus a fifth too high. The moduli are Voigt's averages, an upper bound. Neighbours are counted within 1.32 times the cation's usual distance to its three nearest anions, and their means are over the cations. The mean bond length averages each kind of bond's median. The formation energy is from the elements' crystals and molecules, whose runs had their own cutoff and k-meshes, with no correction. The electrons' responses are plain r²SCAN's. The spectrum is of independent electrons on a finer mesh, with the empty bands raised by HSE06's shift. Tauc's line is fitted where α is 30,000 to 200,000 per cm, and no gap is given where it ends well below the cells' lowest transitions. The index is at 633 nm, from ε∞ in a finite field, with that spectrum's dispersion.", "check_against_measurements": {"summary": "Against measurements on dense films and bulk glasses of oxides and oxynitrides, this method's mean error, and its root-mean-square error in a change, were: density 1% low and 5% (45 cases); Young's modulus 18% low and 21% (29 cases); index 1% high and 3% (34 cases); dielectric constant κ 3% low and 37% (76 cases); Tauc gap 13% low and 23% (31 cases, and 1 with no value). Over amorphous materials of all sorts, they were 1% high and 2% for 50 bond lengths, and 1% high and 13% for 53 coordination numbers. No formation energy or thermal conductivity was compared.", "properties": {"density": {"bar": "met", "least_change_taken_as_resolved": "12%"}, "Young's modulus": {"bar": "missed, with an error in a change of 21% (23% among films), against a bar of 11% and 64% for predicting no change", "least_change_taken_as_resolved": "26%"}, "refractive index": {"bar": "missed, with an error in a change of 4.1% among films, against a bar of 3.5% and 19% for predicting no change", "least_change_taken_as_resolved": "7%"}, "dielectric constant κ": {"bar": "missed, with an error in a change of 37% (45% among films), against a bar of 15% and 90% for predicting no change", "least_change_taken_as_resolved": "57%"}, "Tauc gap": {"bar": "missed, with an error in a change of 23%, against a bar of 9% and 39% for predicting no change", "least_change_taken_as_resolved": "26%"}, "mean bond length": {"bar": "missed, with an error in a change of 2.7% among films, against a bar of 2% and 22% for predicting no change", "least_change_taken_as_resolved": "4%"}, "mean coordination number": {"bar": "missed, with an error in a change of 13% (15% among films), against a bar of 10% and 69% for predicting no change", "least_change_taken_as_resolved": "17%"}}}, "known_limit": "In the comparison with measurements, five of nine films with much La or Zr had a calculated κ of 1.6 to 1.8 times the measured one, though two of LaLuO₃ had a third too little. So a rise in κ that comes from adding either may not be real.", "density_g_per_cm3": {"mean": 7.197, "standard_error": 0.08, "cells": 6}, "youngs_modulus_gpa": {"mean": 105.564, "standard_error": 6.076, "cells": 6}, "refractive_index": {"mean": 2.06, "standard_error": 0.017, "cells": 4}, "static_dielectric_constant": {"mean": 21.629, "standard_error": 1.36, "cells": 4}, "tauc_gap_ev": {"mean": 5.393, "standard_error": 0.044, "cells": 4}, "mean_coordination": {"mean": 6.518, "standard_error": 0.08, "cells": 6}, "mean_bond_length_angstrom": {"mean": 2.298, "standard_error": 0.005, "cells": 6}, "formation_energy_ev_per_atom": {"mean": -3.761, "standard_error": 0.005, "cells": 6}, "reuss_lower_bound_on_youngs_modulus_gpa": 90.886, "neighbours": {"Hf": {"O": {"number": 6.011, "median_distance_angstrom": 2.088}}, "La": {"O": {"number": 7.198, "median_distance_angstrom": 2.498}}, "O": {"Hf": {"number": 1.414, "median_distance_angstrom": 2.088}, "La": {"number": 1.944, "median_distance_angstrom": 2.498}, "Sc": {"number": 0.476, "median_distance_angstrom": 2.106}}, "Sc": {"O": {"number": 5.742, "median_distance_angstrom": 2.106}}}, "spectrum": {"note": "Near and below the gap it includes the defect states that so fast a quench leaves.", "photon_energy_ev": [4.4, 4.9, 5.4, 5.9, 6.4, 6.9, 7.4, 7.9, 8.4], "epsilon_2": [0.0, 0.0, 0.034, 0.436, 1.598, 3.424, 4.528, 4.801, 4.854]}, "notes_on_the_results": {"remarks": ["1 of the 6 melts showed Bragg peaks at first, and ended amorphous only when cooled again, faster.", "HSE06's highest filled and lowest empty levels at Γ, which may be a defect's, lie 5.09, 5.02, 5.27, 5.14 eV apart in the cells. It puts the six levels on each side of the gap 1.13 eV further apart, on average, than r²SCAN does.", "Tauc's line is fitted to the cells' mean r²SCAN spectrum of independent electrons, raised by that much, where α is 30,000 to 200,000 cm⁻¹. α first reaches 10,000 cm⁻¹ at 5.55 eV and 100,000 cm⁻¹ at 6.15 eV.", "The cells' own indices are 2.041, 2.027, 2.069, 2.101, and those cells' mean density is 7.130 g/cm³."]}, "run_times": ["melt and quench on the learned potential PET-MAD-S 1.6 (with VASP's single points, to correct its pressure), 6 runs (97 to 100 atoms): 4,111 to 6,895 s each on 4 vCPUs (Intel Xeon).", "r²SCAN+rVV10 relaxation in VASP, 6 runs (97 to 100 atoms): 501 to 3,498 s each on 16 vCPUs (AMD EPYC, Intel Xeon).", "r²SCAN response to a field in VASP, 4 runs (97 to 100 atoms): 3,289 to 3,786 s each on 16 vCPUs (AMD EPYC).", "r²SCAN+rVV10 force constants in VASP, 4 runs (97 to 100 atoms): 905 to 1,857 s each on 16 vCPUs (AMD EPYC, Intel Xeon).", "r²SCAN+rVV10 elastic constants in VASP, 6 runs (97 to 100 atoms): 1,576 to 3,938 s each on 16 vCPUs (AMD EPYC).", "HSE06 levels in VASP, 4 runs (97 to 100 atoms): 358 to 601 s each on 16 vCPUs (AMD EPYC, Intel Xeon).", "r²SCAN optical spectrum in VASP, 4 runs (97 to 100 atoms): 783 to 1,439 s each on 16 vCPUs (AMD EPYC, Intel Xeon)."]}